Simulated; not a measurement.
{"material": "TiN(001) on TaC(001) (rock salt structure)", "family": "metal films on conducting carbides and nitrides", "design": {"metal": "TiN(001)", "substrate": "TaC(001)"}, "interface": "TiN(001) on TaC(001) (rock salt structure)", "metal_structure": "rock salt", "model": "A clean film on a clean face, at 0 K. It is strained to a common cell with at least six of its atoms to a layer, and never to a smaller one or a multiple of that, even where the two lattices match, so it usually meets the face at many different sites. The work of adhesion is the work to part them, or twice the metal's surface energy if that is less. The contact angle follows from it by the Young–Dupré equation.", "method": "r²SCAN+rVV10 with PAW at 450 eV, in the DFT code. The learned potential PET-MAD searched for the face's reconstruction and the film's placing, and DFT relaxed the lowest that it found, with the ceramic's lower half held and the film's outer layers rigid. There is no dipole correction. Each material's crystal and surface energy, and an insulator's band edges, were calculated once beforehand, and aren't among this design's timed runs.", "check_against_measurements": {"summary": "The work of adhesion was compared with published wetting, mostly read at second hand (Samsonov 1980, Xiao 1996, Nicholas 1998, Frage 2002, and others). Nearly all is of liquid drops, whose works were divided by 0.78, the median ratio of the liquids' measured tensions to the calculated surface energies. Only six pairs on these crystals were scored, too few for a verdict. Changes between Ag, Cu, Co and Ni on TiN were 0.89 J/m² off, against 1.68 for predicting none. The one change of substrate was 2.7 J/m² off, against a single doubtful angle for Co on ZrN, so the least change is supported only for a change of metal. On TiN and TiC, Ag, Cu, Co and Sn came out 0.5 to 1.2 J/m² too high. Pairs that reacted in the laboratory or were disputed were left out, though some are allowed here, such as Co on TiC. The angle was not scored, and the height is unchecked. Those six are all on the rock salt structure. Two that were found later, Cu on Mo₂C and Ag on Ti₂SnC, were missed by 0.1 and 0.2 J/m². The second was calculated to wet fully, so its value is just twice silver's surface energy. The other structures are unchecked, as are films of Sb, Bi and compounds.", "properties": {"work of adhesion": {"bar": "missed, with an error in a change of 1.30 J/m² where at most 0.45 was allowed, on 4 independent changes where 8 were needed", "least_change_taken_as_resolved": "1.5 J/m²"}}}, "warnings": ["The film is perfectly ordered, and none of its elements is let gather at a face. Its contact angle is only formal."], "work_of_adhesion_J_per_m2": 1.28, "work_to_part_J_per_m2": 1.28, "work_to_part_before_sides_relax_J_per_m2": 2.13, "work_to_part_by_PET_MAD_J_per_m2": 0.41, "given_back_as_sides_relax_J_per_m2": {"film": 0.57, "ceramic": 0.28}, "contact_angle_degrees": 106, "metal_surface_energy_J_per_m2": 1.78, "ceramic_surface_energy_mean_of_both_faces_J_per_m2": 2.14, "first_layer_above_highest_ceramic_atom_angstrom": 2.45, "first_layer_to_nearest_ceramic_atom": {"N–C": {"least_angstrom": 2.85, "mean_angstrom": 2.99, "film_atoms": 9, "film_atoms_near_the_least": 8, "near_means_within_angstrom": 0.35}, "N–Ta": {"least_angstrom": 2.23, "mean_angstrom": 3.03, "film_atoms": 9, "film_atoms_near_the_least": 1, "near_means_within_angstrom": 0.35}, "Ti–C": {"least_angstrom": 2.37, "mean_angstrom": 2.9, "film_atoms": 9, "film_atoms_near_the_least": 4, "near_means_within_angstrom": 0.35}, "Ti–Ta": {"least_angstrom": 2.94, "mean_angstrom": 3.04, "film_atoms": 9, "film_atoms_near_the_least": 9, "near_means_within_angstrom": 0.35}}, "in_the_top_angstrom_of_a_cell_of_the_bare_face": "1 C and 1 Ta", "area_angstrom2": 79.4, "film_principal_strains": [-0.0061, -0.0061], "angle_as_laid_between_film_shortest_in_plane_bond_and_face_shortest_repeat_degrees": 0.0, "k_mesh": [3, 3, 1], "structure_relaxed_by_PET_MAD": {"cell_angstrom": [[6.299, 6.299, 0.0], [-6.299, 6.299, 0.0], [0.0, 0.0, 26.972]], "elements": ["C", "C", "C", "C", "C", "C", "C", "C", "Ta", "Ta", "Ta", "Ta", "Ta", "Ta", "Ta", "Ta", "C", "C", "C", "C", "C", "C", "C", "C", "Ta", "Ta", "Ta", "Ta", "Ta", "Ta", "Ta", "Ta", "C", "C", "C", "C", "C", "C", "C", "C", "Ta", "Ta", "Ta", "Ta", "Ta", "Ta", "Ta", "Ta", "C", "C", "C", "C", "C", "C", "C", "C", "Ta", "Ta", "Ta", "Ta", "Ta", "Ta", "Ta", "Ta", "Ti", "Ti", "Ti", "Ti", "Ti", "Ti", "Ti", "Ti", "Ti", "N", "N", "N", "N", "N", "N", "N", "N", "N", "Ti", "Ti", "Ti", "Ti", "Ti", "Ti", "Ti", "Ti", "Ti", "N", "N", "N", "N", "N", "N", "N", "N", "N", "Ti", "Ti", "Ti", "Ti", "Ti", "Ti", "Ti", "Ti", "Ti", "N", "N", "N", "N", "N", "N", "N", "N", "N", "Ti", "Ti", "Ti", "Ti", "Ti", "Ti", "Ti", "Ti", "Ti", "N", "N", "N", "N", "N", "N", "N", "N", "N"], "positions_angstrom": [[-1.576, 4.724, 5.5], [-1.576, 7.873, 5.5], [1.574, 1.574, 5.5], [1.574, 4.724, 5.5], [1.574, 7.873, 5.5], [1.574, 11.023, 5.5], [4.723, 4.724, 5.5], [4.723, 7.873, 5.5], [3.149, 9.448, 5.703], [-3.15, 6.298, 5.703], [6.298, 6.298, 5.703], [-0.001, 3.149, 5.703], [-0.001, 6.298, 5.703], [-0.001, 9.448, 5.703], [3.149, 3.149, 5.703], [3.149, 6.298, 5.703], [-3.15, 3.15, 7.799], [-3.15, 6.299, 7.799], [0.0, 0.0, 7.799], [0.0, 3.15, 7.799], [-0.0, 6.299, 7.799], [0.0, 9.449, 7.799], [3.15, 3.15, 7.799], [3.15, 6.299, 7.799], [-1.575, 4.724, 7.799], [-1.575, 7.874, 7.799], [1.575, 1.575, 7.799], [1.575, 4.724, 7.799], [1.575, 7.874, 7.799], [-4.724, 4.724, 7.799], [4.724, 4.724, 7.799], [-1.575, 1.575, 7.799], [-1.574, 4.723, 10.046], [-1.579, 7.872, 10.036], [1.571, 1.58, 10.045], [1.574, 4.724, 10.038], [1.57, 7.868, 10.044], [-4.73, 4.723, 10.088], [4.715, 4.724, 10.044], [-1.578, 1.575, 10.035], [-3.176, 3.172, 10.005], [-3.177, 6.278, 10.006], [0.02, -0.021, 10.004], [-0.013, 3.14, 9.995], [-0.016, 6.308, 9.998], [0.018, 9.469, 10.002], [3.157, 3.135, 10.002], [3.158, 6.312, 10.002], [3.145, 9.448, 12.305], [-3.156, 6.295, 12.302], [6.294, 6.298, 12.306], [-0.009, 3.144, 12.357], [-0.012, 6.301, 12.369], [-0.006, 9.445, 12.307], [3.149, 3.14, 12.382], [3.151, 6.306, 12.389], [-1.583, 4.722, 12.13], [-1.58, 7.868, 12.116], [1.57, 1.569, 12.128], [1.571, 4.722, 12.082], [1.57, 7.874, 12.122], [1.568, 11.02, 12.255], [4.722, 4.722, 12.12], [4.721, 7.874, 12.114], [-0.615, 10.974, 15.192], [1.478, 8.88, 15.188], [-2.735, 13.059, 15.077], [-2.734, 8.894, 15.087], [-0.603, 6.762, 15.111], [-4.822, 10.974, 15.252], [1.478, 13.073, 15.178], [3.581, 10.973, 15.176], [-0.605, 15.188, 15.124], [1.485, 10.978, 14.952], [3.585, 8.87, 15.158], [-0.626, 13.082, 15.153], [-0.626, 8.871, 15.149], [1.481, 6.783, 15.13], [-2.714, 10.977, 15.132], [-2.714, 6.783, 15.16], [-0.626, 4.678, 15.115], [-4.818, 8.87, 15.121], [-0.631, 13.081, 17.235], [1.481, 10.977, 17.217], [3.584, 8.866, 17.236], [-2.711, 10.976, 17.237], [-0.631, 8.867, 17.235], [1.481, 6.787, 17.237], [-4.818, 8.861, 17.237], [-2.715, 6.783, 17.234], [-0.636, 4.677, 17.238], [-0.616, 10.974, 17.216], [1.479, 8.88, 17.214], [-2.722, 13.072, 17.189], [-2.722, 8.877, 17.192], [-0.618, 6.773, 17.198], [-4.821, 10.974, 17.239], [1.479, 13.07, 17.212], [3.575, 10.974, 17.211], [-0.618, 15.176, 17.201], [-0.62, 10.976, 19.36], [1.48, 8.876, 19.36], [-2.72, 13.075, 19.36], [-2.72, 8.876, 19.36], [-0.62, 6.776, 19.36], [-4.82, 10.976, 19.36], [1.48, 13.075, 19.36], [3.579, 10.976, 19.36], [-0.62, 15.175, 19.36], [1.48, 10.976, 19.36], [3.579, 8.876, 19.36], [-0.62, 13.075, 19.36], [-0.62, 8.876, 19.36], [1.48, 6.776, 19.36], [-2.72, 10.976, 19.36], [-2.72, 6.776, 19.36], [-0.62, 4.676, 19.36], [-4.82, 8.876, 19.36], [-0.62, 13.075, 21.472], [1.48, 10.976, 21.472], [3.579, 8.876, 21.472], [-2.72, 10.976, 21.472], [-0.62, 8.876, 21.472], [1.48, 6.776, 21.472], [-4.82, 8.876, 21.472], [-2.72, 6.776, 21.472], [-0.62, 4.676, 21.472], [-0.62, 10.976, 21.472], [1.48, 8.876, 21.472], [-2.72, 13.075, 21.472], [-2.72, 8.876, 21.472], [-0.62, 6.776, 21.472], [-4.82, 10.976, 21.472], [1.48, 13.075, 21.472], [3.579, 10.976, 21.472], [-0.62, 15.175, 21.472]]}, "structure_relaxed_by_DFT": {"cell_angstrom": [[6.299, 6.299, 0.0], [-6.299, 6.299, 0.0], [0.0, 0.0, 26.972]], "elements": ["C", "C", "C", "C", "C", "C", "C", "C", "Ta", "Ta", "Ta", "Ta", "Ta", "Ta", "Ta", "Ta", "C", "C", "C", "C", "C", "C", "C", "C", "Ta", "Ta", "Ta", "Ta", "Ta", "Ta", "Ta", "Ta", "C", "C", "C", "C", "C", "C", "C", "C", "Ta", "Ta", "Ta", "Ta", "Ta", "Ta", "Ta", "Ta", "C", "C", "C", "C", "C", "C", "C", "C", "Ta", "Ta", "Ta", "Ta", "Ta", "Ta", "Ta", "Ta", "Ti", "Ti", "Ti", "Ti", "Ti", "Ti", "Ti", "Ti", "Ti", "N", "N", "N", "N", "N", "N", "N", "N", "N", "Ti", "Ti", "Ti", "Ti", "Ti", "Ti", "Ti", "Ti", "Ti", "N", "N", "N", "N", "N", "N", "N", "N", "N", "Ti", "Ti", "Ti", "Ti", "Ti", "Ti", "Ti", "Ti", "Ti", "N", "N", "N", "N", "N", "N", "N", "N", "N", "Ti", "Ti", "Ti", "Ti", "Ti", "Ti", "Ti", "Ti", "Ti", "N", "N", "N", "N", "N", "N", "N", "N", "N"], "positions_angstrom": [[-1.576, 4.724, 5.5], [-1.576, 7.873, 5.5], [1.574, 1.574, 5.5], [1.574, 4.724, 5.5], [1.574, 7.873, 5.5], [1.574, 11.023, 5.5], [4.723, 4.724, 5.5], [4.723, 7.873, 5.5], [3.149, 9.448, 5.703], [-3.15, 6.298, 5.703], [6.298, 6.298, 5.703], [-0.001, 3.149, 5.703], [-0.001, 6.298, 5.703], [-0.001, 9.448, 5.703], [3.149, 3.149, 5.703], [3.149, 6.298, 5.703], [-3.15, 3.15, 7.799], [-3.15, 6.299, 7.799], [0.0, 0.0, 7.799], [0.0, 3.15, 7.799], [0.0, 6.299, 7.799], [0.0, 9.449, 7.799], [3.15, 3.15, 7.799], [3.15, 6.299, 7.799], [-1.575, 4.724, 7.799], [-1.575, 7.874, 7.799], [1.575, 1.575, 7.799], [1.575, 4.724, 7.799], [1.575, 7.874, 7.799], [-4.724, 4.724, 7.799], [4.724, 4.724, 7.799], [-1.575, 1.575, 7.799], [-1.577, 4.728, 10.05], [-1.574, 7.87, 10.018], [1.581, 1.571, 10.045], [1.579, 4.726, 10.04], [1.58, 7.883, 10.039], [-4.723, 4.724, 10.082], [4.737, 4.728, 10.037], [-1.569, 1.58, 10.016], [-3.189, 3.198, 9.982], [-3.192, 6.254, 9.987], [0.052, -0.042, 9.977], [0.015, 3.165, 9.941], [0.015, 6.288, 9.943], [0.047, 9.493, 9.973], [3.145, 3.161, 9.947], [3.144, 6.292, 9.952], [3.154, 9.458, 12.225], [-3.149, 6.295, 12.221], [6.31, 6.302, 12.229], [-0.01, 3.138, 12.327], [-0.014, 6.316, 12.342], [0.006, 9.45, 12.231], [3.172, 3.129, 12.363], [3.176, 6.326, 12.384], [-1.569, 4.727, 12.157], [-1.564, 7.874, 12.08], [1.58, 1.577, 12.146], [1.585, 4.729, 12.095], [1.578, 7.876, 12.132], [1.569, 11.021, 12.457], [4.728, 4.726, 12.128], [4.741, 7.886, 12.076], [-0.616, 10.974, 14.967], [1.472, 8.882, 14.965], [-2.761, 13.039, 14.684], [-2.753, 8.899, 14.745], [-0.613, 6.756, 14.799], [-4.847, 10.964, 15.029], [1.472, 13.071, 14.962], [3.571, 10.973, 14.963], [-0.618, 15.185, 14.834], [1.481, 10.978, 14.683], [3.566, 8.865, 14.994], [-0.636, 13.068, 14.988], [-0.63, 8.876, 14.981], [1.467, 6.776, 14.96], [-2.73, 10.972, 14.97], [-2.729, 6.778, 15.0], [-0.647, 4.672, 14.925], [-4.833, 8.862, 14.939], [-0.661, 13.089, 17.016], [1.474, 10.975, 16.992], [3.586, 8.842, 17.016], [-2.713, 10.978, 17.019], [-0.656, 8.852, 17.016], [1.479, 6.792, 17.022], [-4.822, 8.851, 17.026], [-2.71, 6.798, 17.016], [-0.654, 4.677, 17.027], [-0.628, 10.972, 17.021], [1.469, 8.875, 17.019], [-2.735, 13.066, 16.994], [-2.734, 8.879, 16.993], [-0.625, 6.77, 16.995], [-4.831, 10.972, 17.046], [1.468, 13.07, 17.016], [3.567, 10.972, 17.016], [-0.627, 15.175, 16.999], [-0.63, 10.973, 19.157], [1.47, 8.873, 19.157], [-2.73, 13.073, 19.157], [-2.73, 8.873, 19.157], [-0.63, 6.773, 19.157], [-4.829, 10.973, 19.157], [1.47, 13.073, 19.157], [3.57, 10.973, 19.157], [-0.63, 15.172, 19.157], [1.47, 10.973, 19.157], [3.57, 8.873, 19.157], [-0.63, 13.073, 19.157], [-0.63, 8.873, 19.157], [1.47, 6.773, 19.157], [-2.73, 10.973, 19.157], [-2.73, 6.773, 19.157], [-0.63, 4.674, 19.157], [-4.829, 8.873, 19.157], [-0.63, 13.073, 21.269], [1.47, 10.973, 21.269], [3.57, 8.873, 21.269], [-2.73, 10.973, 21.269], [-0.63, 8.873, 21.269], [1.47, 6.773, 21.269], [-4.829, 8.873, 21.269], [-2.73, 6.773, 21.269], [-0.63, 4.674, 21.269], [-0.63, 10.973, 21.269], [1.47, 8.873, 21.269], [-2.73, 13.073, 21.269], [-2.73, 8.873, 21.269], [-0.63, 6.773, 21.269], [-4.829, 10.973, 21.269], [1.47, 13.073, 21.269], [3.57, 10.973, 21.269], [-0.63, 15.172, 21.269]]}, "run_times": ["search of a film's placings with PET-MAD (136 atoms): 121 s on 16 vCPUs (AMD EPYC).", "r²SCAN+rVV10 relaxation of a slab, 5 runs (64 to 136 atoms): 32 to 932 s each on 16 vCPUs (AMD EPYC, Intel Xeon)."]}